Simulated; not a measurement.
{"formula": "La2NpS5", "space_group": "Pnma", "property": "orbital make-up of the electronic states", "method": {"name": "r²SCAN, with Löwdin's projections of the states", "program": "our DFT code", "known_error": "In our tests on 61 crystals, our DFT code and VASP agreed within 0.05 eV on a centre and 1 point on a share nine times in ten, but another choice of orbitals often changes a share by 10 to 60% of itself, and typically moves a centre by 0.1 eV, or by 0.3 for an early metal's d and 0.7 for a metal's p."}, "notes": ["Our DFT code projects the states on free atoms' orbitals, made orthogonal by Löwdin's method, and our own script averages over energy, so counts and shares are approximate.", "A shell's centre is the mean energy of the middle 80% of its filled states, over all its element's atoms, and its marks are the means around their 10% and 90% points. Its count includes its share of the bonds, so a formally empty shell has one too.", "In reality the 5f states of Np are much changed by spin–orbit coupling and by correlation, which are left out, so their figures are only a rough guide.", "The shares of the highest filled and the lowest empty state are means over any states that are degenerate with them. Those within 0.3 eV can differ, since a flatter band nearby can outweigh that state.", "The rest of the states lies in shells that aren't named, such as most elements' outer s, or in no orbital, as between the atoms. Most metals' empty p shells aren't projected on, so their neighbours' counts and shares take in part of that weight.", "The d shells of La and Np are wide enough to take in part of the neighbours' states, so their weight in the filled states can be too high.", "The f shell of La is empty in the free atom, so its count is mixed in from other states, and its weight in the filled states depends much on the projection.", "The remaining notes are on the crystal's structure and ground state.", "A partly filled 5f shell has several states in r²SCAN, and a calculation can end in one that is up to 0.1 eV per atom above the lowest, with another gap and another ranking of the magnetic orders.", "The ground state's moments on neptunium are the spins alone, without the orbital moments that spin–orbit coupling brings. The real moments on neptunium, and their order, may be quite different, or they may vanish.", "r²SCAN puts the filled 5f levels of neptunium too high and the empty ones too low, so the real gap may be much wider than r²SCAN's.", "With spin–orbit coupling a gap in r²SCAN is usually too narrow, so it needn't be nearer the real one than the gap without.", "r²SCAN can choose the wrong magnetic order, or give one to a crystal that really has none."], "caution": "The crystal's structure or ground state is in some doubt; see the notes after the results.", "structure": {"cell": {"a": 11.978, "b": 8.281, "c": 7.602}, "sites": [["La", "8d", 0.1739, 0.0014, 0.0342], ["Np", "4c", 0.0043, 0.25, 0.5559], ["S", "4c", 0.0018, 0.25, 0.9504], ["S", "4c", 0.189, 0.25, 0.3399], ["S", "4c", 0.2884, 0.25, 0.8171], ["S", "8d", 0.0908, 0.5346, 0.6674]], "relaxed_in": "r²SCAN", "starting_structure": "a calculated one from the Alexandria database"}, "values": {"filled_shells": {"La 5d": {"electrons_per_atom": 1.7, "centre_eV": null, "lower_mark_eV": null, "upper_mark_eV": -1.3}, "La 4f": {"electrons_per_atom": 0.2, "centre_eV": -1.68, "lower_mark_eV": -4.7, "upper_mark_eV": -0.6}, "Np 6d": {"electrons_per_atom": 2.3, "centre_eV": null, "lower_mark_eV": null, "upper_mark_eV": -1.3}, "Np 5f": {"electrons_per_atom": 3.9, "centre_eV": -0.7, "lower_mark_eV": -2.1, "upper_mark_eV": -0.2}, "S 3p": {"electrons_per_atom": 4.6, "centre_eV": -2.16, "lower_mark_eV": -3.7, "upper_mark_eV": -0.8}}, "shares_within_0.3_eV_of_the_valence_band_top_percent": {"Np 5f": 61, "S 3p": 32, "La 5d": 2, "Np 6d": 1, "La 4f": 1, "the rest": 2}, "shares_within_0.3_eV_of_the_conduction_band_bottom_percent": {"Np 5f": 85, "S 3p": 6, "La 5d": 3, "Np 6d": 3, "La 4f": 1, "the rest": 2}, "shares_of_the_highest_filled_state_percent": {"Np 5f": 58, "S 3p": 35, "La 4f": 2, "Np 6d": 2, "La 5d": 2, "the rest": 2}, "shares_of_the_lowest_empty_state_percent": {"Np 5f": 93, "S 3p": 3, "La 5d": 1, "La 4f": 1, "the rest": 2}}, "ground_state": {"method": "r²SCAN", "program": "our DFT code", "energy_above_hull_meV_per_atom": 0, "magnetic_order": "antiferromagnetic", "kind_of_order_is_decided_in_this_method": false}, "notes_on_the_results": {"notes": ["Part of La 5d lies far down, among the s bands, which pull its lower mark down to −11.7 eV, and can pull its centre too, which comes out at −3.56 eV, so neither is given as a value.", "Part of Np 6d lies far down, among the s bands, which pull its lower mark down to −11.9 eV, and can pull its centre too, which comes out at −4.35 eV, so neither is given as a value.", "Energies are from the valence-band top, and states are counted down to −12 eV, or −17 for La 5d, Np 6d and S 3p. A shell may have gaps between its marks, so its centre is a mean and needn't be a level. Weight in a distant band can pull a mark far out, and the centre too.", "The remaining notes are on the crystal's structure and ground state.", "The magnetic order is undecided, since the lowest states are too close to rank with confidence.", "The gap depends on the order: in r²SCAN and on the same k-points, another state, with a net moment of 3.0 μB per formula unit, has a gap that is 0.08 eV narrower.", "The ground state's band edges weren't searched for again with spin–orbit coupling, so its gap with that may be too wide."]}, "run_times": {"this_property": ["Our DFT code, r²SCAN single point with density of states (32 atoms, 36 k-points, 280-point k-mesh for the density of states, spin-polarised): 8.8 min on 16 vCPUs (Intel Xeon)."]}}